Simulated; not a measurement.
{"formula": "TaVPd4", "space_group": "Pmmm", "property": "orbital make-up of the electronic states", "method": {"name": "r²SCAN, with Löwdin's projections of the states", "program": "our DFT code", "known_error": "In our tests on 61 crystals, our DFT code and VASP agreed within 0.05 eV on a centre and 1 point on a share nine times in ten, but another choice of orbitals often changes a share by 10 to 60% of itself, and typically moves a centre by 0.1 eV, or by 0.3 for an early metal's d and 0.7 for a metal's p."}, "notes": ["Our DFT code projects the states on free atoms' orbitals, made orthogonal by Löwdin's method, and our own script averages over energy, so counts and shares are approximate.", "A shell's centre is the mean energy of the middle 80% of its filled states, over all its element's atoms, and its marks are the means around their 10% and 90% points. Its count includes its share of the bonds, so a formally empty shell has one too.", "Energies are from the Fermi level, and states are counted down to −12 eV, or −17 for Ta 5d and V 3d. A shell may have gaps between its marks, so its centre is a mean and needn't be a level. Weight in a distant band can pull a mark far out, and the centre too.", "Densities of states are of both spins, and are converged to about 5%, except beside narrow peaks and in dips. Those at the Fermi level are averaged over about 0.1 eV, so beside a steep edge they take in its tail.", "The rest of the states lies in shells that aren't named, such as most elements' outer s, or in no orbital, as between the atoms. Most metals' empty p shells aren't projected on, so their neighbours' counts and shares take in part of that weight.", "These states are calculated without spin–orbit coupling, which would split Ta 5d.", "The remaining notes are on the crystal's structure and ground state.", "r²SCAN can give a metal moments that are too large, or that the real one lacks, and can choose the wrong order."], "values": {"filled_shells": {"Ta 5d": {"electrons_per_atom": 3.8, "centre_eV": -2.83, "lower_mark_eV": -5.5, "upper_mark_eV": -0.4}, "V 3d": {"electrons_per_atom": 3.7, "centre_eV": -1.62, "lower_mark_eV": -4.4, "upper_mark_eV": -0.3}, "Pd 4d": {"electrons_per_atom": 9.2, "centre_eV": -3.43, "lower_mark_eV": -5.2, "upper_mark_eV": -1.5}}, "states_at_the_fermi_level_per_eV_per_atom": 0.6, "mean_states_per_eV_per_atom_in_ranges_from_the_fermi_level": {"−1.5 to 0 eV": 0.92, "−0.3 to 0 eV": 0.69, "0 to 0.3 eV": 0.59, "0 to 1.5 eV": 0.66}, "shares_at_the_fermi_level_percent": {"V 3d": 33, "Pd 4d": 29, "Ta 5d": 24, "the rest": 15}, "states_at_the_fermi_level_per_eV_per_atom_of_its_element": {"Ta 5d": 0.84, "V 3d": 1.17, "Pd 4d": 0.26}}, "structure": {"cell": {"a": 2.813, "b": 3.843, "c": 8.344}, "sites": [["Ta", "1a", 0, 0, 0], ["V", "1h", 0.5, 0.5, 0.5], ["Pd", "2q", 0, 0, 0.3381], ["Pd", "2t", 0.5, 0.5, 0.168]], "relaxed_in": "r²SCAN", "starting_structure": "a calculated one from the Open Quantum Materials Database"}, "ground_state": {"method": "r²SCAN", "program": "our DFT code", "energy_above_hull_meV_per_atom": 29, "magnetic_order": "antiferromagnetic"}, "notes_on_the_results": {"notes": ["Within 1.5 eV of the Fermi level the density of states, per eV and atom and averaged over about 0.1 eV, is highest (1.53) at the lower end of that range. Within 1.5 eV of the Fermi level it is lowest (0.40) at the upper end of that range."]}, "run_times": {"this_property": ["Our DFT code, r²SCAN single point with density of states (12 atoms, 320 k-points, 1,800-point k-mesh for the density of states, spin-polarised): 82 s on 16 vCPUs (Intel Xeon)."]}}